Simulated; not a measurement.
{"formula": "SmPN3", "space_group": "C2/c", "property": "refractive index and optical absorption", "method": {"name": "r²SCAN by independent particles, moved to HSE06's gap, without excitons, local fields, phonons or spin–orbit coupling", "program": "our DFT code", "known_error": "We have no test with 4f electrons held in the core, and in our tests on 54 other crystals with direct gaps over 1.2 eV, it missed the refractive index measured below the gap by 3% on average."}, "notes": ["The 4f electrons of Sm are held in the core, so every transition from or to them is missing, and the real crystal can absorb light below these onsets.", "The onsets share the error of HSE06's gap. In our tests on six semiconductors with 4f electrons in the core, HSE06's gap was narrower than the measured one, mostly an edge of absorption, by 0.35 eV on average and by up to 0.6.", "The remaining notes are on the crystal's structure and ground state.", "Sm is calculated as trivalent, with its 4f electrons held in the core, so their moment and levels are left out. Its PAW file is pslibrary's, regenerated with an added f projector that was set by agreement with VASP.", "Sm's empty 4f level may really lie below the conduction band, and narrow the gap.", "The gap in r²SCAN is typically 20 to 30% too narrow, by our tests."], "values": {"refractive_index_at_long_wavelengths": 2.32, "electronic_permittivity": 5.38, "refractive_index_at_589_nm": 2.43, "refractive_index_at_589_nm_by_polarisation": {"along b": 2.38, "at 26° from a": 2.43, "at 29° from c": 2.49}, "birefringence_at_long_wavelengths": 0.056, "birefringence_at_589_nm": 0.113, "abbe_number": null, "onset_of_direct_absorption_at_1_per_μm_eV": 2.57, "onset_above_band_gap_eV": 0.43, "onset_of_direct_absorption_at_10_per_μm_eV": 3.81, "direct_absorption_at_589_nm_per_μm": 0, "efficiency_of_an_ideal_solar_cell_0.5_μm_thick_by_direct_absorption_percent": 9.3}, "structure": {"cell": {"a": 9.053, "b": 11.345, "c": 4.891, "beta": 93.03}, "sites": [["Sm", "4e", 0, 0.0943, 0.25], ["Sm", "4e", 0, 0.7073, 0.25], ["P", "8f", 0.1945, 0.4278, 0.318], ["N", "8f", 0.0836, 0.3116, 0.2338], ["N", "8f", 0.1364, 0.1049, 0.7183], ["N", "8f", 0.1567, 0.4529, 0.6382]], "relaxed_in": "r²SCAN", "starting_structure": "a calculated one from the Alexandria database"}, "ground_state": {"method": "r²SCAN", "program": "our DFT code", "energy_above_hull_meV_per_atom": 251, "magnetic_order_without_4f_moments": "none"}, "notes_on_the_results": {"notes": ["Every transition is moved up by 0.78 eV, which makes the least direct gap 2.43 eV, as in HSE06. The band gap in HSE06 is 2.14 eV, and without phonons nothing is absorbed between the two.", "The transition across r²SCAN's least direct gap, at Γ, is forbidden or nearly so: its Kane energy 2|p|²/m is under 0.01 eV. No transition at that point up to 3.0 eV higher has a mean Kane energy of 1 eV.", "Some polarisation reaches 1 per μm at 2.54 eV, and at 2.92 eV all of them do, a spread of 0.38 eV. The first polarisation lies at 38° from c and the last at 22° from a, 77° apart.", "Up to 9 eV, the mean ε₂, smoothed by 0.1 eV, has peaks of 1.1 at 2.9 eV, 5.0 at 6.0 eV and 6.7 at 7.6 eV.", "The mean index rises by 0.1590 from 656 to 486 nm, for an Abbe number of 9.0, which doesn't count, since the crystal absorbs at or near those wavelengths.", "Sunlight (AM1.5G) offers 11.7 mA/cm² above the band gap of 2.14 eV, of which a film 500 nm thick on a mirror, with no reflection at its front, absorbs 5.6 by direct transitions. With only the radiative loss of a perfect absorber with that gap, a film's efficiency would be 9.3%."]}, "run_times": {"this_property": ["Our DFT code, HSE06 single point with band energies (20 atoms, 75 k-points, bands at 7 k-points): 5.8 min on 16 vCPUs (Intel Xeon).", "Our DFT code, r²SCAN single point with independent-particle optics (20 atoms, 72 k-points, 36-point k-mesh for the optics, 139 bands, k·p interpolation between the k-points): 2.0 min on 4 vCPUs (Intel Xeon).", "Our DFT code, r²SCAN single point with independent-particle optics (20 atoms, 72 k-points, 1 k-point for the optics, 48 empty bands): 42 s on 4 vCPUs (Intel Xeon).", "Together these used 1.7 vCPU-hours."]}}